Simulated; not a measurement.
{"formula": "SiP2O7", "space_group": "P6_3/m", "property": "spin–orbit splittings at the band edges", "method": {"name": "r²SCAN with spin–orbit coupling", "program": "dft", "known_error": "In our tests on 11 semiconductors with no atom heavier than tellurium, r²SCAN's split-off energies were typically 5% under the measured ones (in Carrier and Wei, arXiv:cond-mat/0403409), while its gaps are usually too narrow, and its spin splittings have had only one test against measurement (Sakano et al., arXiv:1205.3005)."}, "notes": ["The bands, and so the gap, were made self-consistent with spin–orbit coupling, with no atom moved.", "The crystal has an inversion, which with time reversal keeps every level twofold, so no band's spins are split.", "The remaining notes are on the crystal's structure and ground state.", "A real form can lie above another if it is made at high pressure or temperature. DFT can also misrank two forms, as r²SCAN puts rutile above anatase, and hcp Co above bcc.", "The gap in r²SCAN is typically 20 to 30% too narrow, by our tests."], "values": {"r²SCAN_gap_without_the_coupling_eV": 6.98, "r²SCAN_gap_with_the_coupling_eV": 6.98, "valence_top_at": "Γ", "conduction_bottom_at": "Γ", "valence_spin_splitting_meV": 0, "valence_spin_splitting_coefficient_α_eV_Å": 0, "conduction_spin_splitting_meV": 0, "conduction_spin_splitting_coefficient_α_eV_Å": 0}, "structure": {"cell": {"a": 4.72, "c": 12.032}, "sites": [["Si", "2b", 0, 0, 0], ["P", "4f", "1/3", "2/3", 0.12], ["O", "2c", "1/3", "2/3", 0.25], ["O", "12i", 0.064, 0.3298, 0.086]], "relaxed_in": "r²SCAN", "starting_structure": "a calculated one from the Open Quantum Materials Database"}, "ground_state": {"method": "r²SCAN", "program": "dft", "energy_above_hull_meV_per_atom": 6, "magnetic_order": "none"}, "notes_on_the_results": {"notes": ["Without the coupling, neither edge is a threefold level that lies clear of the other bands, so no split-off energy is given.", "The remaining notes are on the crystal's structure and ground state.", "The crystal lies 6 meV per atom above another structure of this formula, a measured one (COD 8103663) in space group P2_1/c."]}, "run_times": {"this_property": ["r²SCAN+SOC single point with band energies (20 atoms, 50 k-points, with a search for the band edges over many further k-points): 10 s on 16 vCPUs (AMD EPYC)."]}}